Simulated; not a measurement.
{"formula": "Ag2BiAsSe4", "space_group": "Imma", "property": "lattice thermal conductivity", "of": {"temperature_K": 300}, "method": {"name": "harmonic phonons by finite displacements in r²SCAN", "program": "Our DFT code for the forces and phonopy 4.13 for the interpolation, with our own scripts for the force constants and sums", "known_error": "In our tests of r²SCAN, 11 of 136 crystals with a measured structure had an imaginary mode, and in 7 crystals whose lowest mode was at 20i to 73i cm⁻¹, VASP's lay within 9 cm⁻¹ of it."}, "notes": ["The electrons are smeared by 0.15 eV, which weakens any anomaly that comes from the Fermi surface.", "In a metal an imaginary mode can depend on the functional: in our test on a compound without moments, one of about 70i cm⁻¹ in r²SCAN was a real 75 in PBEsol.", "The k-points can move a metal's low modes far: in our tests a denser mesh raised one by half in one metal, and made a large imaginary one real in another.", "Wavevectors q are in the reciprocal axes of the conventional cell.", "The vibrations are calculated without spin–orbit coupling, which can shift them with such heavy atoms.", "The remaining notes are on the crystal's structure and ground state.", "r²SCAN puts Cu's and Ag's filled d levels too high, so such a compound's gap is typically 0.6 to 1.1 eV too narrow, and can close."], "caution": "Some of these results are doubtful; see the notes after them.", "values": {"conductivity_W_per_m_K": null}, "structure": {"cell": {"a": 7.974, "b": 8.182, "c": 11.399}, "sites": [["Ag", "4a", 0, 0, 0], ["Ag", "4c", 0.25, 0.25, 0.25], ["Bi", "4b", 0, 0, 0.5], ["As", "4d", 0.25, 0.25, 0.75], ["Se", "8h", 0, 0.0131, 0.7555], ["Se", "8i", 0.2393, 0.25, 0.9942]], "relaxed_in": "r²SCAN", "starting_structure": "a calculated one from the Alexandria database"}, "ground_state": {"method": "r²SCAN", "program": "our DFT code", "energy_above_hull_meV_per_atom": 60, "magnetic_order": "none"}, "notes_on_the_results": {"notes": ["No conductivity was calculated, since the Boltzmann equation needs every phonon to be real.", "The imaginary modes weren't calculated again with more k-points, although too few can make one where the bands are steep.", "There are imaginary modes at 5 of the 5 wavevectors that were calculated. The lowest calculated mode is 118i cm⁻¹ at q = (0, 1/2, 1/2). It has 60% of its kinetic energy on Se and 40% on As, and moves the atoms mostly along a. So the crystal, as calculated, would distort at 0 K, unless zero-point motion prevents it. Heat can make such a structure stable, which harmonic phonons can't show."]}, "run_times": {"this_property": ["Our DFT code, r²SCAN single point (16 atoms, 128 k-points): 53 s on 4 vCPUs (Intel Xeon).", "Our DFT code, r²SCAN single point, 73 runs: from 19 s (16 atoms, 128 k-points) to 6.0 min (32 atoms, 64 k-points) on 16 vCPUs, summing to 2.0 h.", "phonopy, phonon spectrum and thermal properties from given force constants (16 atoms): 3 s on 4 vCPUs (AMD EPYC).", "phonopy, phonon density of states from given force constants (16 atoms): 2 s on 4 vCPUs (AMD EPYC).", "Together these used 32 vCPU-hours."]}}